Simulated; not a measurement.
{"formula": "AgTaF6", "space_group": "P-31c", "property": "lattice thermal conductivity", "of": {"temperature_K": 300}, "method": {"name": "the phonons' Boltzmann equation with three-phonon, four-phonon and isotope scattering, and wave-like tunnelling between branches, on forces from r²SCAN", "program": "The DFT code, phono3py 4.13 and FourPhonon 1.3, with our own scripts for the force constants", "known_error": "In our tests near 300 K, some in PBEsol, crystals that were too anharmonic for this method or had imaginary modes came out at 0.3 to 4 times the measured value."}, "notes": ["The crystal is taken as perfectly ordered, and any mixing of its elements on one kind of site, as in a solid solution, would usually lower the conductivity, and greatly if their masses differ widely.", "Wavevectors q are in the reciprocal axes of the conventional cell.", "The values leave out spin–orbit coupling.", "The remaining notes are on the crystal's structure and ground state.", "r²SCAN puts Cu's and Ag's filled d levels too high, so such a compound's gap is typically 1 to 2 eV too narrow, and can close.", "With spin–orbit coupling a gap in r²SCAN is usually too narrow, so it needn't be nearer the real one than the gap without."], "caution": "Some of these results are doubtful; see the notes after them.", "structure": {"cell": {"a": 5.284, "c": 10.812}, "sites": [["Ag", "2c", "1/3", "2/3", 0.25], ["Ta", "2b", 0, 0, 0], ["F", "12i", 0.0047, 0.2957, 0.103]], "relaxed_in": "r²SCAN", "starting_structure": "a calculated one from the Alexandria database"}, "values": {"conductivity_W_per_m_K": null}, "ground_state": {"method": "r²SCAN", "program": "dft", "energy_above_hull_meV_per_atom": 6, "magnetic_order": "none"}, "notes_on_the_results": {"notes": ["The conductivity isn't settled, since at 300 K the calculated widths of its phonons are on average 42.7% of their frequencies, counting none as over 100%, and we trust this perturbation theory only up to 8%. Without four-phonon scattering, whose calculated rates are unsure once they are so high, the mean width would be 13.9%. The fitted force constants give no imaginary phonon.", "The solution itself came to 0.73 W/(m K), as a mean over directions. That and the figures below may be far off, and count as no values. In our tests, crystals that were too anharmonic mostly came out at 0.4 to 0.9 times their measured conductivities, but CuI at 4 times. The force constants were fitted to the forces in 84 randomly displaced supercells, with Born charges found by perturbation theory with r²SCAN.", "By direction, the solution came to 0.71 W/(m K) in the plane of a and b, and 0.78 along c.", "The heat capacity is 2.14 MJ/(m³ K). In displacements as large as classical thermal motion's, the cubic forces are 21% of the harmonic ones. The strongest bonds set that figure, which says little of a loosely held atom. Over all the modes, most of which carry little heat, the phonons' widths are on average 42.7% of their frequencies, and would be 13.9% without four-phonon scattering. Four-phonon collisions make 65% of the scattering of those that carry the heat.", "Half of the heat is carried by phonons below 31 cm⁻¹, and nine tenths below 547, in a spectrum that reaches 681 and whose widest gap runs from 279 to 543. Half is carried by free paths of over 0.30 nm, in modes that hold 5.4% of the heat capacity. Half is carried by phonons that are faster than 1.1 km/s, and half by those that live longer than 0.28 ps. These medians follow whichever modes still carry the heat, so more scattering can raise them.", "By frequency, in steps of 100 cm⁻¹ from zero, the shares of the heat are 68, 9, 14, 0, 0, 4 and 6%. By branch, counted from the lowest at each wavevector, the first 6 carry 13, 16, 14, 5, 3 and 2%, and the other 42 together 46%.", "These are the 8 modes with the largest shares of the heat on this mesh of 405 wavevectors, each with its number of equivalent wavevectors, its frequency, speed and lifetime, and their joint share: branch 2 at q = (1/9, 0, 1/5), ×12, 10 cm⁻¹, 1.6 km/s, 1.4 ps, 3.5%; branch 3 at q = (0, 0, 1/5), ×2, 13 cm⁻¹, 2.1 km/s, 3.5 ps, 2.4%; branch 3 at q = (1/9, 0, 1/5), ×12, 21 cm⁻¹, 2.0 km/s, 0.58 ps, 2.4%; branch 3 at q = (1/9, 0, 0), ×6, 12 cm⁻¹, 1.5 km/s, 1.6 ps, 2.2%; branch 2 at q = (1/9, 0, 0), ×6, 12 cm⁻¹, 1.4 km/s, 1.7 ps, 2.2%; branch 1 at q = (1/9, 0, 2/5), ×12, 12 cm⁻¹, 1.4 km/s, 1.2 ps, 1.9%; branch 2 at q = (1/9, 0, 2/5), ×12, 18 cm⁻¹, 1.6 km/s, 0.75 ps, 1.4%; branch 1 at q = (2/9, 0, 1/5), ×12, 13 cm⁻¹, 1.2 km/s, 1.1 ps, 1.4%. The modes nearest Γ also stand for the longer waves that the mesh misses, so their shares, and those of the lowest frequencies, depend on the mesh. The four-phonon rates are sampled at random, so the lifetime and share of a mode that is scattered mostly that way can be far off.", "It would be 32% higher without four-phonon scattering, the same with one isotope of each element, and the same by relaxation times. Tunnelling between modes gives 90% of it, or 0.66 W/(m K), which is left out of the shares of the heat above. In grains of 100 nm, whose walls scatter every phonon, it is 0.73 W/(m K), or 100% as much. That includes 0.66 W/(m K) of tunnelling, which was calculated again with the walls' scattering added to the modes' widths. Of the heat in those grains, tunnelling aside, half is carried below 33 cm⁻¹ and nine tenths below 550, and the lowest three branches carry 44%. With tunnelling, the conductivity within such a grain is 0.71 W/(m K) along a, 0.71 along b and 0.78 along c. Tunnelling isn't calculated again for the mean values without four-phonon scattering and with one isotope of each element, but is held at 0.66 W/(m K).", "By the fitted force constants, the lowest optical mode at Γ is 37 cm⁻¹, moving the atoms mostly perpendicular to c, with 58% of its kinetic energy on Ta and 42% on F; and the lowest mode of the waves that double the cell, at M, is 16 cm⁻¹, moving the atoms mostly perpendicular to c, with 42% of its kinetic energy on Ta, 33% on Ag and 24% on F. Under 40 cm⁻¹ the fit can be off by tens of cm⁻¹, and can hide a weak instability. A mode can be low because its atoms are heavy, so these shares needn't show which atom is held most loosely.", "At 300 K its phonons are strongly damped. Heat then also shifts their frequencies, which is left out, and can change the value by a third or more.", "A separate calculation of its harmonic spectrum, by frozen waves, found no imaginary mode at its own wavevectors.", "The remaining notes are on the crystal's structure and ground state.", "The crystal lies 6 meV per atom above another structure of this formula, a measured one (COD 1509333) in space group P4_2/mcm."]}, "run_times": {"this_property": ["Drawing of randomly displaced supercells: 1 s on 4 vCPUs (Intel Xeon).", "r²SCAN single point, 42 runs: from 14 s to 25 s (both of those: 80 atoms, 2 k-points) on 4 vCPUs (AMD EPYC), summing to 13 min.", "r²SCAN single point, 46 runs: from 7 s (64 atoms, 4 k-points) to 26 s (80 atoms, 2×2×2 k-mesh) on 16 vCPUs (AMD EPYC), summing to 8.9 min.", "r²SCAN DFPT permittivity and Born charges with their ground state (16 atoms, 48 k-points, further k-points of its own for the field's response): 15 s on 16 vCPUs (AMD EPYC).", "phono3py and FourPhonon, phonon Boltzmann transport with three-phonon scattering and randomly sampled four-phonon processes, after a fit of force constants to given forces (16 atoms, 405 three-phonon q-points): 3.0 min on 16 vCPUs (AMD EPYC).", "Together these used 4.1 vCPU-hours."]}}